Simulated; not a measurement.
{"formula": "MgHg2CdSe4", "space_group": "I-42m", "property": "surface energy and band edges", "of": {"face": "(1 1 0)", "terminations": ["Hg2Se2, with MgCdSe2 at 2.16 Å beneath it as cut", "MgCdSe2, with Hg2Se2 at 2.16 Å beneath it as cut"]}, "method": {"name": "r²SCAN+rVV10 on a slab, with HSE06 for the band edges that are marked so", "program": "dft", "known_error": "In our tests on ten faces, ionisation energies were on average 0.4 eV off in HSE06 and 0.8 in r²SCAN, and up to 1.1 and 1.7 too low (MgO), and seven faces' affinities 0.3 and 0.4 eV off on average, and up to 0.9 and 1.2; the surface energy is untested."}, "notes": ["The cut breaks 3.8 Hg–Se (2.66 Å), 1.9 Cd–Se (2.64 Å) and 1.9 Mg–Se (2.56 Å) bonds per nm², for the two new faces together.", "The slab's two sides differ, so its energy and stress are their means, and any pair of numbers is in the order of the terminations.", "The slab is bare and stoichiometric. A learned potential (PET-OMat) chose its cut and starting positions, from which r²SCAN+rVV10 relaxed it, with its middle held. A reconstruction may have been missed.", "The values leave out spin–orbit coupling.", "The remaining notes are on the crystal's structure and ground state.", "Without spin–orbit coupling, a narrow gap in r²SCAN+rVV10 of a compound of Sb, Te, Hg or Tl can be too wide as well as too narrow."], "structure": {"cell": {"a": 6.097, "c": 12.075}, "sites": [["Mg", "2a", 0, 0, 0], ["Hg", "4d", 0, 0.5, 0.25], ["Cd", "2b", 0, 0, 0.5], ["Se", "8i", 0.2445, 0.2445, 0.1208]], "relaxed_in": "r²SCAN+rVV10", "starting_structure": "a calculated one from the Alexandria database", "slab": {"atoms": 40, "thickness_A": 21.6, "surface_cell": {"a": 7.42, "b": 7.42, "gamma": 108.9}}}, "values": {"mean_surface_energy_J_per_m2": 0.42, "ionisation_energy_eV": [6.07, 5.74], "electron_affinity_eV": [5.42, 5.1], "ionisation_energy_hse06_eV": [6.34, 6.01], "electron_affinity_hse06_eV": [5.21, 4.88], "mean_tensile_surface_stress_averaged_over_directions_N_per_m": 0.3, "outer_atoms_move_out_from_slab_middle_A": [{"Se": 0.17, "Hg": -0.58}, {"Se": 0.25, "Mg": -0.5, "Cd": -0.52}]}, "ground_state": {"method": "r²SCAN+rVV10", "program": "dft", "energy_above_hull_meV_per_atom": 28, "magnetic_order": "none"}, "run_times": {"this_property": ["The learned potential PET-OMat, first guess at the structure, which DFT may not use (8 atoms): 10 s on 4 vCPUs (Intel Xeon).", "The learned potential PET-OMat, screening and relaxations of candidate slabs, 3 runs (at most 128 atoms): from 28 s (1 face) to 2.5 min (13 faces) on 16 vCPUs, summing to 3.7 min.", "r²SCAN+rVV10 relaxation in a fixed cell (24 atoms, 16 k-points, cell with vacuum, 7 steps): 76 s on 4 vCPUs (AMD EPYC 9R45).", "r²SCAN+rVV10 relaxation in a fixed cell, 4 runs (cell with vacuum): from 27 s (24 atoms, 9 k-points, 4 steps) to 3.1 min (64 atoms, 8 k-points, 6 steps) on 16 vCPUs, summing to 5.0 min.", "r²SCAN+rVV10 relaxation in a fixed cell (40 atoms, 8 k-points, cell with vacuum, 6 steps): 6 s on one H100 GPU.", "r²SCAN+rVV10 single point, 9 runs: from 12 s (8 atoms, 128 k-points) to 3.2 min (40 atoms, 10 k-points, cell with vacuum) on 4 vCPUs, summing to 11 min.", "r²SCAN+rVV10 single point, 4 runs (cell with vacuum): from 20 s (40 atoms, 3 k-points) to 89 s (64 atoms, 10 k-points) on 16 vCPUs (AMD EPYC), summing to 3.0 min.", "r²SCAN+rVV10 single point with band energies, 3 runs (cell with vacuum): from 27 s (32 atoms, 25 k-points, bands at 16 k-points) to 3.5 min (64 atoms, 10 k-points, bands at 14 k-points) on 16 vCPUs (AMD EPYC), summing to 5.3 min.", "r²SCAN+rVV10 single point with band energies (8 atoms, 75 k-points, bands at 1 k-point): 11 s on 4 vCPUs (AMD EPYC).", "HSE06 single point (8 atoms, 75 k-points): 12 s on 16 vCPUs (AMD EPYC).", "HSE06 single point, 2 runs (24 atoms, 9 k-points, cell with vacuum): 9.7 to 17 min each on 16 vCPUs (AMD EPYC).", "HSE06 single point (40 atoms, 3 k-points, cell with vacuum): 13 min on 32 vCPUs (AMD EPYC).", "Together these used 20 vCPU-hours and 6 s of an H100.", "These runs were for 3 cuts of its faces together."]}}